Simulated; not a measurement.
{"defect": "a vacancy of O", "passivant": "NH", "place": "0.5 Å into the amorphous La₂O₃ from interface 1, amorphous La₂O₃ under amorphous SiO₂", "stack": "amorphous La₂O₃ on amorphous SiO₂", "series": ["the passivants of one O vacancy (at O64, a vacancy of O) in a stack of amorphous La₂O₃ on amorphous SiO₂, by the passivant"], "model": "The clean cell has 195 atoms and is 11.0 × 11.0 Å in the plane. It repeats 13 Å of amorphous La₂O₃ and 13 Å of amorphous SiO₂, with no vacuum. The periodic stack has 13 Å of amorphous La₂O₃ and 13 Å of amorphous SiO₂, with two abrupt interfaces and no hydrogen. Both glasses were melted and quenched together, with walls to keep their cations from mixing, on the learned potential NEP89, and then annealed on the learned potential PET-MAD, while a restraint kept the layers from polarising along the normal. This one was chosen from 8 that r²SCAN relaxed, by their energies, gaps, built-in fields and odd coordinations. r²SCAN aged it by keeping whichever of 280 local disturbances lowered it, and relaxed its atoms and its period at a fixed area. It is one model of many possible local structures.", "method": "Plane-wave PAW DFT in our DFT code, with waves that fade out about a cutoff of 510 eV and end at 561, the one k-point (¼, ¼, ¼) and 0.01 eV of Gaussian smearing. The meta-GGA r²SCAN and the screened hybrid HSE06 each relaxed all the atoms, at a fixed lattice. The learned potential PET-MAD, which knows no charge, relaxed 44 starts of the bare defect and 78 with the passivant, and proposed their forms. Rough neutral single points, and then the relaxed states' orbitals, suggested which charges could be stable with the Fermi level between about -1.6 and 5.4 eV on HSE06's scale below. No charge past ±4 was tried, nor past ±2 in a cell that differs from the clean one only by an O atom or an added H. This case is an exception, as its search went on to +6. r²SCAN relaxed the likeliest forms, and any that were built by rule, with the charge +2, +1, 0, −1 or −2 when bare and +6, +5, +4, +3, +2, +1, 0, −1 or −2 with the passivant. In each charge that the bare defect or the passivated one held, it also relaxed any new form among the lowest two that another learned potential found from those forms and 32 or more distortions. For the bare and the passivated defect that search had two rounds, whose starts and forms are counted together, repeats included. The second had more and other distortions, and handed up to twice as many forms to r²SCAN. In the end, in the model of the images, one Gaussian and its dipole were replaced, unless that gave a lower energy, by three Gaussian charges of either sign, at the defect's centre and 4 Å above and below it, which add up to its own and are fitted to the far atoms' potential. The forms were then ranked again. HSE06 relaxed the lowest of them, and further starts. Each charge's lowest state was then solved again with a free spin and a search for lower electronic states. A charge counts only if it stays at the defect, and its periodic images are removed by this study's own solution of Komsa and Pasquarello's model for layered dielectrics. The single points are only of the charges that HSE06 holds. So small a cell can't show a shallow level. A layer's band edges are calculated apart, in the same functional on a k-mesh, and lined up by the potential at its inner atoms. They are the bulk material's, and lack a thin layer's confinement, though a monolayer's are those of the lone sheet. A crystal's have r²SCAN's shift from spin–orbit coupling, which nothing else has, and a glass's lie in the tails of its bands. No energy has vibrations or temperature.", "known_errors": "Against 10 measured activation energies of H₂'s reaction with dangling bonds and of the H's loss, with zero-point terms, HSE06 was 0.35 eV off on average (16% of their size). That missed our marks, but beat predicting no change between like cases. The others' mean misses were: HISS 0.36 eV (17%), r²SCAN 0.39 eV (18%). At the Si and Ge of a channel, its barriers counted from H₂ in the gas were on average 0.33 eV too low (21%), and its energies to free an H atom 0.48 eV too high (18%). Some of the measured barriers count from H₂ dissolved in the oxide, which could move that first error by 0.1 eV (6%) either way. Those are all in Si, SiGe, SiC or SiO₂, and no other material's, passivant's or step's energy was checked. r²SCAN's anharmonic X–H stretches were on average 2.6% from 12 measured ones, some of them on free surfaces. That failed our check, as it did no better between like cases than predicting no change. Against 10 measured levels of dangling bonds at Si and SiC under SiO₂, HSE06 was 0.58 eV off on average (28% of the gap). That failed our check, as it did no better between like cases than predicting no change. On Si its +1/0 levels were on average 0.31 eV too low (28%), and its 0/−1 levels 0.13 eV too high (12%). On SiC those of a C adatom over a second-layer C, which may not be the measured centre, were 2.01 eV too high (62%). Against 46 measured levels of main-group defects in bulk crystals, placed in the middle of such stacks' channels, HSE06 gave a value for 43, and was 0.13 eV off on average (7% of the gap). That missed our marks, but beat predicting no change between like cases. Against 24 measured levels of transition metals placed likewise, HSE06 was 0.18 eV off on average (13% of the gap). That passed our check. Against 9 measured levels in insulators, which are less surely assigned, HSE06 gave a value for 7, and was 0.54 eV off on average (8% of the insulator's calculated gap), mostly too low. That missed our marks, but beat predicting no change between like cases. Against 36 measured valence offsets at insulators, HSE06 was 0.73 eV off on average (36% of their size), mostly too low. That missed our marks, but beat predicting no change between like cases. HSE06's isotropic hyperfine couplings were a median of 22% from 9 measured ones. That missed our marks, but beat predicting no change between like cases. A 4×4 k-mesh moved r²SCAN's formation energies of seven defects by up to 0.03 eV (about 1%) in a stack on Si that is 12 Å wide, and a Si vacancy's by 0.18 eV (about 5%) in one of 11 Å. The search for forms had one round unless the method says two, and it can miss a lower one, above all in a glass. After one round, a harder search put some charge over 0.1 eV lower in r²SCAN in 18 of 70 random defects, by 0.55 eV on average (19% of those formation energies) and up to 1.3. After two, a third round did so in 8 of 50 others, by 0.47 eV on average (23% of those formation energies) and up to 1.0. A state with fewer than two unpaired electrons had our DFT code's light search for lower electronic states, and its standard one lowered none of 180 such states. In 139 defects, VASP's r²SCAN levels on the same structures differed by 0.02 eV on average (0.8% of the first layer's HSE06 gap). In 73 cases drawn at random, a wider search from another seed found a passivated form over 0.1 eV lower in r²SCAN for 21, by up to 3.44 eV (74% of its binding energy). In 69 cases, VASP's r²SCAN binding energy on the same structures differed by 0.03 eV on average (0.5%).", "notes": ["In HSE06's charge +6 the group has come apart, as H197 has left it.", "In HSE06's charge +5 the group has come apart, as H197 has left it.", "In HSE06's charge +4 the group has come apart, as H197 has left it.", "In HSE06's charge +3 the group has come apart, as H197 has left it.", "In HSE06's charge +2 the group has come apart, as H197 has left it.", "In HSE06's charge −2 the group has come apart, as H197 has left it.", "Bare: In r²SCAN charge +2 lies 4.02 eV lower, by its relaxation alone, once the defect has moved to a site nearby, which isn't counted here.", "Bare: In charge 0 the atoms ended in different forms in HSE06 and r²SCAN, so part of their difference is one of structure.", "Bare: No vacancy was annealed. An ionic glass can close up around an ionised one, so charge +2 may reach lower forms, which would raise its levels. In two bulk cells of amorphous IGZO, anneals gained 0.5 to 0.9 eV, though much of that may have been the glass's own ageing.", "Bare: A level within about 1 eV of an edge of amorphous La₂O₃ may be that of a carrier which the glass traps by itself, beside the defect.", "With the passivant: In HSE06 the search found a lower electronic state for charge +6, whose energy is given without a relaxation of its own.", "With the passivant: In r²SCAN the search found a lower electronic state for charge +6, whose energy is given without a relaxation of its own.", "With the passivant: In charge +4 and +2 the atoms ended in different forms in HSE06 and r²SCAN, so part of their difference is one of structure.", "With the passivant: In HSE06's charge +6, +5, +4 and −2 the stack has rebonded well beyond the defect, and an atom over 5 Å away has moved by over 1 Å. Its energy and levels include that rearrangement.", "With the passivant: In HSE06 the far atoms' potential fits the model of charge +6, +5 and +4 poorly, so its correction is less sure.", "With the passivant: A level within about 1 eV of an edge of amorphous La₂O₃ may be that of a carrier which the glass traps by itself, beside the defect.", "With the passivant: In charge +6 it lies 1.5 Å into the amorphous La₂O₃ from interface 1, amorphous La₂O₃ under amorphous SiO₂.", "With the passivant: In charge +5 it lies 1.7 Å into the amorphous La₂O₃ from interface 1, amorphous La₂O₃ under amorphous SiO₂.", "With the passivant: In charge +4 it lies 1.7 Å into the amorphous La₂O₃ from interface 1, amorphous La₂O₃ under amorphous SiO₂.", "With the passivant: In charge +3 it lies 1.6 Å into the amorphous La₂O₃ from interface 1, amorphous La₂O₃ under amorphous SiO₂.", "With the passivant: In charge +2 it lies 1.7 Å into the amorphous La₂O₃ from interface 1, amorphous La₂O₃ under amorphous SiO₂.", "With the passivant: In charge −2 it lies 1.8 Å into the amorphous La₂O₃ from interface 1, amorphous La₂O₃ under amorphous SiO₂.", "With the passivant: At a level outside the gap of amorphous La₂O₃, one of the two charges would in time give its carrier to those bands. It stays at the defect here, since this thin cell's gap is wider or its own atoms hold it.", "With the passivant: In TASK charge +6 has another spin than in HSE06.", "With the passivant: In r²SCAN charge +4 has another spin than in HSE06.", "Bare: In HSE06's charge +2 and +1 the atoms that have moved or rebonded reach nearly or right across the cell, so that form may need its own periodic images."], "conventions": "Edges, levels and orbitals count from each functional's own valence edge of amorphous La₂O₃, where that layer comes nearest to the bare defect. A built-in field makes that edge vary with depth, which moves any energy that changes the charge. A binding energy is what it takes to remove the passivant, and a reaction energy is negative where passivation gives energy off. An energy at an edge or at mid-gap has the Fermi level there in amorphous La₂O₃, and each defect in its lowest held charge. Atoms keep their numbers in the clean stack, added ones follow those, and z runs across the layers. Each near atom is at its periodic image nearest the defect, so a bond may cross the cell's edge. An IAO charge is an atom's charge in our DFT code's intrinsic atomic orbitals.", "band_edges_eV": {"HSE06": {"amorphous La₂O₃": {"valence": 0.0, "conduction": 4.72}, "amorphous SiO₂": {"valence": -2.06, "conduction": 5.41}}, "r²SCAN": {"amorphous La₂O₃": {"valence": 0.0, "conduction": 3.73}, "amorphous SiO₂": {"valence": -1.85, "conduction": 4.51}}}, "binding_energy_eV": {"against a free NH radical": {"with both in charge 0": {"r²SCAN": 6.18}, "at mid-gap": {"r²SCAN": 6.18}, "at the conduction edge": {"HSE06": 7.11, "r²SCAN": 6.84}}}, "effect on the gap of amorphous La₂O₃": {"bare, it has a deep level in the gap; with the passivant, it has a deep level in the gap, apart from carriers that the stack's own atoms trap beside it, though the search didn't reach charge +8, which may be lower": ["HSE06", "HISS", "TASK", "r²SCAN"]}, "lowest_held_charges_as_the_Fermi_level_rises_through_that_gap": {"passivated": {"HSE06": ["+6 (with carriers in a trap beside the site)", "+5 (with carriers in a trap beside the site)", "+3", "0", "−2"], "r²SCAN": ["+5 (with carriers in a trap beside the site)", "+3", "0", "−2"]}}, "charge_transition_levels_eV": {"bare": {"+1/0": {"HSE06": 2.14, "r²SCAN": 1.59}}, "passivated": {"+5/+4, which are never the lowest together in HSE06, with carriers in a trap beside the site": {"HSE06": 1.34}, "+4/+3, which are never the lowest together in HSE06, with carriers in a trap beside the site": {"HSE06": 0.63, "r²SCAN": 0.02}, "+3/+2, which are never the lowest together in HSE06": {"r²SCAN": 0.9}, "+3/0": {"HSE06": 1.52, "r²SCAN": 0.73}, "+2/+1, which are never the lowest together in HSE06, with carriers in a trap beside the site": {"HSE06": 2.0, "r²SCAN": 0.93}, "+1/0, which are never the lowest together in HSE06, with carriers in a trap beside the site": {"HSE06": 0.95, "r²SCAN": 0.37}, "0/−1, which are never the lowest together in HSE06": {"HSE06": 4.96, "r²SCAN": 4.22}, "0/−2": {"HSE06": 4.14, "r²SCAN": 3.4}, "−1/−2, which are never the lowest together in HSE06": {"HSE06": 3.32, "r²SCAN": 2.58}}}, "agreement_of_the_functionals": {"spread_of_the_binding_energy_at_mid-gap": "0.23 eV, or 4% of HSE06's binding energy", "all_give_the_reaction_with_the_elements_one_sign": true}, "bare_at_mid-gap_in_HSE06": [{"charge": "0", "net_spin_moment_mu_B": 0, "atoms": [{"atom": "Si107", "bonds_angstrom": {"O38": 1.682, "O185": 1.693, "O180": 1.702, "La1": 3.331}, "bond_angles_degrees": [93.0, 94.9, 99.3, 110.6, 120.2, 136.1], "iao_charge": 1.02, "iao_charge_in_the_clean_stack": 1.77}, {"atom": "La1", "bonds_angstrom": {"O126": 2.206, "O167": 2.315, "O70": 2.371, "O157": 2.556, "O84": 2.778, "Si107": 3.331}, "iao_charge": 0.97, "iao_charge_in_the_clean_stack": 1.08}, {"atom": "La34", "bonds_angstrom": {"O89": 2.226, "O190": 2.421, "O62": 2.459, "O63": 2.511, "O45": 2.544, "O126": 2.92}, "iao_charge": 1.14, "iao_charge_in_the_clean_stack": 1.2}, {"atom": "La8", "bonds_angstrom": {"O132": 2.29, "O153": 2.316, "O66": 2.372, "O178": 2.464, "O81": 2.744, "O56": 2.755}, "iao_charge": 1.09, "iao_charge_in_the_clean_stack": 1.1}, {"atom": "O168", "bonds_angstrom": {"La12": 2.325, "La3": 2.566, "La19": 2.602, "La11": 2.673}, "bond_angles_degrees": [91.0, 92.7, 101.6, 107.3, 118.9, 137.1], "iao_charge": -0.78, "iao_charge_in_the_clean_stack": -0.77}, {"atom": "O195", "bonds_angstrom": {"La16": 2.285, "La22": 2.346, "La3": 2.35}, "bond_angles_degrees": [102.2, 112.0, 145.6], "iao_charge": -0.71, "iao_charge_in_the_clean_stack": -0.72}, {"atom": "La10", "bonds_angstrom": {"O87": 2.26, "O56": 2.333, "O86": 2.372, "O75": 2.404, "O178": 2.574, "O81": 2.737}, "iao_charge": 1.07, "iao_charge_in_the_clean_stack": 1.1}, {"atom": "La16", "bonds_angstrom": {"O195": 2.285, "O76": 2.305, "O55": 2.423, "O137": 2.472, "O47": 2.482}, "iao_charge": 1.09, "iao_charge_in_the_clean_stack": 1.1}], "distances_across_the_defect_angstrom": {"Si107–La1": 3.33, "La1–La34": 4.04, "Si107–La34": 4.05}, "new_bonds_angstrom": {"La1–Si107": 3.33, "La8–O81": 2.74, "La19–O168": 2.6, "La34–O62": 2.46}, "broken_bonds_angstrom": {"La8–O168": 3.4, "La8–O195": 3.46, "La10–O195": 3.72, "La16–O87": 3.4, "La19–O177": 3.25, "La24–O62": 3.25}, "largest_move_of_a_host_atom_angstrom": {"within 5 Å": 0.53, "beyond": 0.45}, "localised_orbitals": [{"eV": 1.1, "spin": "both", "filling": 1.0, "share_on_the_near_atoms": 0.94, "largest_shares": {"Si107": 0.53, "La1": 0.09, "O185": 0.09, "O38": 0.08}}], "included_correction_for_periodic_images_eV": 0.0}], "passivated_in_HSE06": [{"charge": "+6", "net_spin_moment_mu_B": 0, "atoms": [{"atom": "N196", "bonds_angstrom": {"O190": 1.217, "Si107": 1.868, "La1": 2.926}, "bond_angles_degrees": [109.4, 119.3, 131.2], "iao_charge": -0.14}, {"atom": "H197", "bonds_angstrom": {"O146": 0.959}}, {"atom": "La6", "bonds_angstrom": {"O188": 2.387, "O76": 2.402, "O154": 2.404, "O53": 2.409, "O39": 2.425, "O176": 2.794, "O138": 2.941}, "iao_charge": 1.25, "iao_charge_in_the_clean_stack": 1.23}, {"atom": "O137", "bonds_angstrom": {"La16": 2.41, "La29": 2.432, "La22": 2.478, "La18": 2.821}, "bond_angles_degrees": [82.8, 98.9, 99.9, 101.1, 102.3, 157.4], "iao_charge": -0.77, "iao_charge_in_the_clean_stack": -0.79}, {"atom": "La8", "bonds_angstrom": {"O132": 2.264, "O66": 2.341, "O153": 2.348, "O178": 2.579, "O56": 2.736, "O195": 2.742, "O81": 3.073}, "iao_charge": 1.08, "iao_charge_in_the_clean_stack": 1.1}, {"atom": "O168", "bonds_angstrom": {"La12": 2.333, "La3": 2.448, "La19": 2.49}, "bond_angles_degrees": [104.7, 107.6, 146.9], "iao_charge": -0.77, "iao_charge_in_the_clean_stack": -0.77}, {"atom": "La9", "bonds_angstrom": {"O52": 2.29, "O193": 2.349, "O160": 2.415, "O51": 2.459, "O182": 2.714, "O49": 2.766}, "iao_charge": 1.35, "iao_charge_in_the_clean_stack": 1.26}, {"atom": "O83", "bonds_angstrom": {"Si91": 1.617, "La21": 2.5, "La30": 2.563}, "bond_angles_degrees": [94.6, 95.7, 169.4], "iao_charge": -0.86, "iao_charge_in_the_clean_stack": -0.9}], "new_bonds_angstrom": {"La1–N196": 2.93, "La4–O73": 2.55, "La6–O138": 2.94, "La6–O176": 2.79, "La8–O81": 3.07, "La9–O49": 2.77, "La11–O41": 2.66, "La13–O76": 2.92, "La13–O176": 3.13, "La14–O56": 2.84, "La17–O85": 2.35, "La18–O137": 2.82, "La19–O168": 2.49, "La20–O73": 2.45, "La21–O169": 2.82, "La23–O139": 2.68, "La26–O170": 3.14, "La31–O79": 2.42, "La33–O170": 2.88, "La34–O62": 2.26, "O89–O126": 1.46, "Si107–N196": 1.87, "O146–H197": 0.96, "O190–N196": 1.22}, "broken_bonds_angstrom": {"La6–O137": 4.06, "La8–O168": 3.34, "La9–O83": 3.35, "La11–O168": 4.14, "La13–O41": 3.49, "La14–O79": 4.35, "La17–O190": 3.74, "La19–O177": 3.65, "La23–O146": 4.28, "La28–O85": 4.07, "La31–O45": 3.27, "La32–O139": 3.57, "La33–O73": 4.03}, "largest_move_of_a_host_atom_angstrom": {"within 5 Å": 1.51, "beyond": 1.42}, "localised_orbitals": [{"eV": 1.24, "spin": "down", "filling": 0.0, "share_on_the_near_atoms": 0.98, "largest_shares": {"N196": 0.49, "O190": 0.34}}, {"eV": 1.25, "spin": "up", "filling": 0.0, "share_on_the_near_atoms": 0.97, "largest_shares": {"N196": 0.51, "O190": 0.32}}], "included_correction_for_periodic_images_eV": 0.87}, {"charge": "+5", "net_spin_moment_mu_B": 1, "atoms": [{"atom": "N196", "bonds_angstrom": {"O190": 1.339, "Si107": 1.783, "La1": 2.764}, "bond_angles_degrees": [104.8, 117.1, 137.6], "iao_charge": -0.41}, {"atom": "H197", "bonds_angstrom": {"O146": 0.963}, "iao_charge": 0.36}, {"atom": "O190", "bonds_angstrom": {"N196": 1.339, "La34": 2.533, "La5": 2.802}, "bond_angles_degrees": [89.7, 122.0, 126.4], "iao_charge": -0.41, "iao_charge_in_the_clean_stack": -0.71}, {"atom": "La6", "bonds_angstrom": {"O76": 2.385, "O188": 2.391, "O154": 2.407, "O53": 2.412, "O39": 2.443, "O176": 2.843, "O138": 2.986}, "iao_charge": 1.25, "iao_charge_in_the_clean_stack": 1.23}, {"atom": "O137", "bonds_angstrom": {"La16": 2.39, "La29": 2.4, "La22": 2.489, "La18": 2.947}, "bond_angles_degrees": [81.6, 98.1, 98.3, 100.9, 102.0, 159.6], "iao_charge": -0.77, "iao_charge_in_the_clean_stack": -0.79}, {"atom": "La9", "bonds_angstrom": {"O52": 2.298, "O193": 2.335, "O160": 2.388, "O51": 2.466, "O182": 2.729, "O49": 2.885}, "iao_charge": 1.34, "iao_charge_in_the_clean_stack": 1.26}, {"atom": "O83", "bonds_angstrom": {"Si91": 1.614, "La21": 2.563, "La30": 2.602}, "bond_angles_degrees": [93.5, 94.9, 170.8], "iao_charge": -0.88, "iao_charge_in_the_clean_stack": -0.9}, {"atom": "La11", "bonds_angstrom": {"O73": 2.325, "O88": 2.345, "O132": 2.346, "O184": 2.362, "O58": 2.471}, "iao_charge": 1.08, "iao_charge_in_the_clean_stack": 1.02}], "new_bonds_angstrom": {"La1–N196": 2.76, "La2–O160": 2.97, "La4–O73": 2.63, "La6–O176": 2.84, "La8–O81": 3.1, "La9–O49": 2.88, "La13–O76": 2.89, "La14–O56": 2.75, "La17–O85": 2.4, "La18–O137": 2.95, "La19–O168": 2.46, "La20–O73": 2.47, "La31–O79": 2.55, "La31–O89": 2.74, "La33–O170": 3.06, "La34–O62": 2.33, "O89–O126": 1.46, "Si107–N196": 1.78, "O146–H197": 0.96, "O190–N196": 1.34}, "broken_bonds_angstrom": {"La6–O137": 3.97, "La9–O83": 3.22, "La11–O168": 3.57, "La13–O41": 3.44, "La14–O79": 4.22, "La17–O190": 3.61, "La19–O177": 3.64, "La23–O146": 4.13, "La28–O85": 3.97, "La31–O45": 3.43, "La33–O73": 3.85}, "largest_move_of_a_host_atom_angstrom": {"within 5 Å": 1.35, "beyond": 1.24}, "hirshfeld_spins": {"N196": 0.53, "O190": 0.31}, "hyperfine_couplings_MHz": [{"atom": "O190", "isotope": "O-17", "isotropic": -33.3, "principal_values": [-147.2, 21.9, 25.5]}, {"atom": "N196", "isotope": "N-14", "isotropic": 24.8, "principal_values": [-7.5, -6.1, 88.0]}, {"atom": "Si107", "isotope": "Si-29", "isotropic": 25.3, "principal_values": [23.0, 26.1, 26.9]}, {"atom": "La34", "isotope": "La-139", "isotropic": -16.0, "principal_values": [-21.0, -18.5, -8.5]}], "localised_orbitals": [{"eV": -0.87, "spin": "up", "filling": 1.0, "share_on_the_near_atoms": 0.44, "largest_shares": {"N196": 0.22, "O190": 0.15, "O137": 0.04}}, {"eV": -0.79, "spin": "down", "filling": 1.0, "share_on_the_near_atoms": 0.53, "largest_shares": {"O190": 0.21, "N196": 0.21, "O195": 0.05, "O137": 0.04}}, {"eV": 2.47, "spin": "down", "filling": 0.0, "share_on_the_near_atoms": 0.95, "largest_shares": {"N196": 0.49, "O190": 0.27}}], "included_correction_for_periodic_images_eV": 0.6}, {"charge": "+4", "net_spin_moment_mu_B": 0, "atoms": [{"atom": "N196", "bonds_angstrom": {"O190": 1.496, "Si107": 1.718, "La1": 2.567}, "bond_angles_degrees": [98.8, 114.3, 146.9], "iao_charge": -0.68}, {"atom": "H197", "bonds_angstrom": {"O146": 0.971}, "iao_charge": 0.38}, {"atom": "La6", "bonds_angstrom": {"O76": 2.368, "O188": 2.397, "O154": 2.416, "O53": 2.418, "O39": 2.441, "O176": 2.848, "O138": 3.035}, "iao_charge": 1.25, "iao_charge_in_the_clean_stack": 1.23}, {"atom": "O137", "bonds_angstrom": {"La29": 2.367, "La16": 2.395, "La22": 2.483, "La18": 3.103}, "bond_angles_degrees": [79.5, 94.4, 97.7, 99.0, 102.1, 160.0], "iao_charge": -0.76, "iao_charge_in_the_clean_stack": -0.79}, {"atom": "La9", "bonds_angstrom": {"O52": 2.306, "O193": 2.315, "O160": 2.38, "O51": 2.462, "O182": 2.76, "O49": 2.956}, "iao_charge": 1.33, "iao_charge_in_the_clean_stack": 1.26}, {"atom": "O83", "bonds_angstrom": {"Si91": 1.615, "La21": 2.605, "La30": 2.615}, "bond_angles_degrees": [92.6, 95.0, 171.1], "iao_charge": -0.88, "iao_charge_in_the_clean_stack": -0.9}, {"atom": "La13", "bonds_angstrom": {"O55": 2.32, "O132": 2.455, "O39": 2.469, "O66": 2.509, "O128": 2.589, "O76": 2.981}, "iao_charge": 1.24, "iao_charge_in_the_clean_stack": 1.2}, {"atom": "O41", "bonds_angstrom": {"La23": 2.265, "La2": 2.289, "La33": 2.578}, "bond_angles_degrees": [96.9, 99.0, 119.7], "iao_charge": -0.69, "iao_charge_in_the_clean_stack": -0.7}], "new_bonds_angstrom": {"La1–N196": 2.57, "La2–O160": 2.96, "La4–O73": 2.67, "La5–O38": 3.01, "La6–O176": 2.85, "La9–O49": 2.96, "La13–O76": 2.98, "La14–O56": 2.77, "La17–O85": 2.42, "La18–O137": 3.1, "La19–O168": 2.46, "La20–O73": 2.5, "La31–O79": 2.66, "La34–O62": 2.41, "O89–O126": 1.45, "Si107–N196": 1.72, "O146–H197": 0.97, "O190–N196": 1.5}, "broken_bonds_angstrom": {"La6–O137": 3.86, "La9–O83": 3.15, "La13–O41": 3.34, "La14–O79": 4.14, "La17–O190": 3.39, "La19–O177": 3.65, "La23–O146": 4.12, "La24–O62": 3.29, "La28–O85": 4.0, "La31–O45": 3.35, "La33–O73": 3.71}, "largest_move_of_a_host_atom_angstrom": {"within 5 Å": 1.35, "beyond": 1.19}, "localised_orbitals": [{"eV": -0.59, "spin": "both", "filling": 1.0, "share_on_the_near_atoms": 0.83, "largest_shares": {"O190": 0.33, "N196": 0.29}}, {"eV": 0.45, "spin": "both", "filling": 1.0, "share_on_the_near_atoms": 0.94, "largest_shares": {"N196": 0.51, "O190": 0.27}}], "included_correction_for_periodic_images_eV": 0.2}, {"charge": "+3", "net_spin_moment_mu_B": 1, "atoms": [{"atom": "N196", "bonds_angstrom": {"O190": 1.338, "Si107": 1.774, "La1": 2.743}, "bond_angles_degrees": [104.6, 115.5, 138.8], "iao_charge": -0.41}, {"atom": "H197", "bonds_angstrom": {"O146": 0.964}, "iao_charge": 0.36}, {"atom": "O190", "bonds_angstrom": {"N196": 1.338, "La34": 2.525, "La5": 2.779}, "bond_angles_degrees": [90.5, 124.5, 128.8], "iao_charge": -0.41, "iao_charge_in_the_clean_stack": -0.71}, {"atom": "La6", "bonds_angstrom": {"O76": 2.357, "O188": 2.401, "O53": 2.416, "O154": 2.429, "O39": 2.472, "O176": 2.753}, "iao_charge": 1.25, "iao_charge_in_the_clean_stack": 1.23}, {"atom": "O137", "bonds_angstrom": {"La29": 2.324, "La16": 2.397, "La22": 2.468}, "bond_angles_degrees": [96.0, 99.4, 155.0], "iao_charge": -0.75, "iao_charge_in_the_clean_stack": -0.79}, {"atom": "La17", "bonds_angstrom": {"O142": 2.327, "O153": 2.359, "O85": 2.413, "O48": 2.451, "O146": 2.494, "O54": 2.532}, "iao_charge": 1.12, "iao_charge_in_the_clean_stack": 1.1}, {"atom": "La19", "bonds_angstrom": {"O74": 2.378, "O184": 2.398, "O153": 2.436, "O48": 2.478, "O168": 2.543, "O131": 2.586}, "iao_charge": 1.17, "iao_charge_in_the_clean_stack": 1.16}, {"atom": "O177", "bonds_angstrom": {"La7": 2.189, "La4": 2.405, "La28": 2.454}, "bond_angles_degrees": [98.1, 120.9, 139.3], "iao_charge": -0.7, "iao_charge_in_the_clean_stack": -0.7}], "new_bonds_angstrom": {"La1–N196": 2.74, "La2–O160": 3.12, "La4–O73": 2.59, "La6–O176": 2.75, "La17–O85": 2.41, "La19–O168": 2.54, "La20–O73": 2.63, "La34–O62": 2.39, "Si107–N196": 1.77, "O146–H197": 0.96, "O190–N196": 1.34}, "broken_bonds_angstrom": {"La6–O137": 3.58, "La17–O190": 3.85, "La19–O177": 3.5, "La23–O146": 4.05, "La28–O85": 3.76, "La33–O73": 3.83, "La34–O126": 3.19}, "largest_move_of_a_host_atom_angstrom": {"within 5 Å": 1.36, "beyond": 0.67}, "hirshfeld_spins": {"N196": 0.54, "O190": 0.31}, "hyperfine_couplings_MHz": [{"atom": "O190", "isotope": "O-17", "isotropic": -32.9, "principal_values": [-145.1, 21.5, 25.1]}, {"atom": "N196", "isotope": "N-14", "isotropic": 25.4, "principal_values": [-7.4, -6.0, 89.4]}, {"atom": "Si107", "isotope": "Si-29", "isotropic": 26.3, "principal_values": [23.8, 27.1, 27.9]}, {"atom": "La1", "isotope": "La-139", "isotropic": -10.2, "principal_values": [-16.2, -13.7, -0.8]}], "localised_orbitals": [{"eV": -0.64, "spin": "up", "filling": 1.0, "share_on_the_near_atoms": 0.6, "largest_shares": {"N196": 0.3, "O190": 0.2}}, {"eV": 2.75, "spin": "down", "filling": 0.0, "share_on_the_near_atoms": 0.95, "largest_shares": {"N196": 0.51, "O190": 0.26}}], "included_correction_for_periodic_images_eV": 0.22}, {"charge": "+2", "net_spin_moment_mu_B": 0, "atoms": [{"atom": "N196", "bonds_angstrom": {"O190": 1.49, "Si107": 1.701, "La1": 2.525}, "bond_angles_degrees": [97.7, 118.7, 143.4], "iao_charge": -0.67}, {"atom": "H197", "bonds_angstrom": {"O146": 0.981}, "iao_charge": 0.37}, {"atom": "La6", "bonds_angstrom": {"O76": 2.338, "O188": 2.403, "O53": 2.418, "O154": 2.442, "O39": 2.465, "O176": 2.802}, "iao_charge": 1.25, "iao_charge_in_the_clean_stack": 1.23}, {"atom": "O137", "bonds_angstrom": {"La29": 2.32, "La16": 2.407, "La22": 2.482}, "bond_angles_degrees": [94.5, 99.3, 151.7], "iao_charge": -0.76, "iao_charge_in_the_clean_stack": -0.79}, {"atom": "La17", "bonds_angstrom": {"O142": 2.349, "O153": 2.361, "O48": 2.367, "O146": 2.476, "O85": 2.503, "O54": 2.543}, "iao_charge_in_the_clean_stack": 1.1}, {"atom": "O190", "bonds_angstrom": {"N196": 1.49, "La34": 2.406, "La5": 2.584}, "bond_angles_degrees": [83.2, 126.5, 130.7], "iao_charge": -0.53, "iao_charge_in_the_clean_stack": -0.71}, {"atom": "La19", "bonds_angstrom": {"O74": 2.367, "O184": 2.421, "O48": 2.438, "O153": 2.455, "O168": 2.538, "O131": 2.586}, "iao_charge": 1.18, "iao_charge_in_the_clean_stack": 1.16}, {"atom": "O177", "bonds_angstrom": {"La7": 2.207, "La28": 2.408, "La4": 2.414}, "bond_angles_degrees": [98.8, 118.3, 141.8], "iao_charge": -0.71, "iao_charge_in_the_clean_stack": -0.7}], "new_bonds_angstrom": {"La1–N196": 2.53, "La4–O73": 2.64, "La6–O176": 2.8, "La17–O85": 2.5, "La19–O168": 2.54, "La20–O73": 2.7, "La34–O62": 2.67, "Si107–N196": 1.7, "O146–H197": 0.98, "O190–N196": 1.49}, "broken_bonds_angstrom": {"La6–O137": 3.48, "La17–O190": 3.64, "La19–O177": 3.53, "La23–O146": 4.05, "La28–O85": 3.75, "La33–O73": 3.76}, "largest_move_of_a_host_atom_angstrom": {"within 5 Å": 1.29, "beyond": 0.63}, "localised_orbitals": [{"eV": 0.79, "spin": "both", "filling": 1.0, "share_on_the_near_atoms": 0.95, "largest_shares": {"N196": 0.52, "O190": 0.26}}], "included_correction_for_periodic_images_eV": -0.01}, {"charge": "+1", "net_spin_moment_mu_B": 1, "atoms": [{"atom": "N196", "bonds_angstrom": {"H197": 1.018, "Si107": 1.682, "La1": 2.454, "La34": 2.789}, "bond_angles_degrees": [82.0, 97.1, 103.1, 108.7, 123.8, 130.5], "iao_charge": -1.02}, {"atom": "H197", "bonds_angstrom": {"N196": 1.018}, "iao_charge": 0.29}, {"atom": "O126", "bonds_angstrom": {"La1": 2.412, "La20": 2.519, "La31": 2.542, "La34": 2.741}, "bond_angles_degrees": [97.7, 99.4, 99.4, 104.4, 105.3, 143.3], "iao_charge": -0.59, "iao_charge_in_the_clean_stack": -0.71}, {"atom": "O89", "bonds_angstrom": {"La3": 2.378, "La34": 2.395, "La20": 2.558, "La31": 2.804}, "bond_angles_degrees": [96.4, 101.4, 101.6, 115.3, 116.8, 124.3], "iao_charge": -0.58, "iao_charge_in_the_clean_stack": -0.66}, {"atom": "La19", "bonds_angstrom": {"O74": 2.372, "O48": 2.414, "O153": 2.415, "O184": 2.422, "O131": 2.586, "O168": 2.704}, "iao_charge": 1.18, "iao_charge_in_the_clean_stack": 1.16}, {"atom": "O177", "bonds_angstrom": {"La7": 2.182, "La4": 2.35, "La28": 2.529}, "bond_angles_degrees": [90.9, 116.0, 138.5], "iao_charge": -0.69, "iao_charge_in_the_clean_stack": -0.7}], "new_bonds_angstrom": {"La1–N196": 2.45, "La19–O168": 2.7, "La20–O73": 2.82, "La31–O89": 2.8, "La34–O62": 2.56, "La34–N196": 2.79, "Si107–N196": 1.68, "N196–H197": 1.02}, "broken_bonds_angstrom": {"La19–O177": 3.16}, "largest_move_of_a_host_atom_angstrom": {"within 5 Å": 0.83, "beyond": 0.42}, "hirshfeld_spins": {"O126": 0.47, "O89": 0.45}, "hyperfine_couplings_MHz": [{"atom": "O126", "isotope": "O-17", "isotropic": -79.4, "principal_values": [-237.1, -0.5, -0.5]}, {"atom": "O89", "isotope": "O-17", "isotropic": -75.8, "principal_values": [-231.9, 1.3, 3.1]}, {"atom": "La3", "isotope": "La-139", "isotropic": 110.7, "principal_values": [77.6, 77.9, 176.5]}, {"atom": "La1", "isotope": "La-139", "isotropic": 127.0, "principal_values": [108.8, 109.2, 163.1]}], "localised_orbitals": [{"eV": -0.3, "spin": "up", "filling": 1.0, "share_on_the_near_atoms": 0.58, "largest_shares": {"N196": 0.3, "O190": 0.13, "O70": 0.07}}, {"eV": -0.29, "spin": "down", "filling": 1.0, "share_on_the_near_atoms": 0.5, "largest_shares": {"N196": 0.26, "O190": 0.1, "O70": 0.06, "O81": 0.04}}, {"eV": 2.52, "spin": "down", "filling": 0.0, "largest_shares": {"O126": 0.42, "O89": 0.4}}], "included_correction_for_periodic_images_eV": 0.0}, {"charge": "0", "net_spin_moment_mu_B": 0, "atoms": [{"atom": "N196", "bonds_angstrom": {"H197": 1.018, "Si107": 1.677, "La1": 2.461, "La25": 2.819}, "bond_angles_degrees": [92.9, 104.5, 104.5, 105.6, 109.1, 135.6], "iao_charge": -1.01}, {"atom": "H197", "bonds_angstrom": {"N196": 1.018}, "iao_charge": 0.28}], "new_bonds_angstrom": {"La1–N196": 2.46, "La7–O166": 2.97, "La25–N196": 2.82, "La34–O62": 2.62, "Si107–N196": 1.68, "N196–H197": 1.02}, "largest_move_of_a_host_atom_angstrom": {"within 5 Å": 0.39, "beyond": 0.32}, "included_correction_for_periodic_images_eV": 0.0, "near_atoms_angstrom": {"H197": [-0.23, 0.2, -0.41], "N196": [0.23, -0.2, 0.41], "Si107": [-0.47, 0.43, 1.8], "La1": [0.97, -2.43, -0.33], "O180": [-0.79, 2.04], "O166": [1.09, 2.53, -0.33], "O38": [-1.92, -0.15, 2.25], "O190": [-2.66, 0.96, -0.88], "La25": [2.85, 0.85, 0.33], "O126": [-0.39, -2.09, -2.11], "O185": [0.67, 0.28, 2.95], "Si94": [-0.1, 3.14, 0.57], "La34": [-2.8, -1.5, -1.14], "O167": [3.09, -1.47, -0.54], "O157": [0.23, -3.43, 1.9], "O54": [-1.35, 3.68, -0.31], "O146": [-0.45, 1.8, -3.61], "La17": [-2.31, 2.66, -2.49], "Si101": [1.29, -0.7, 4.07]}}, {"charge": "−1", "net_spin_moment_mu_B": 1, "atoms": [{"atom": "N196", "bonds_angstrom": {"H197": 1.029, "Si107": 1.673, "La1": 2.467, "La34": 2.731}, "bond_angles_degrees": [89.6, 90.6, 98.1, 108.9, 125.0, 131.5], "iao_charge": -1.02}, {"atom": "H197", "bonds_angstrom": {"N196": 1.029}, "iao_charge": 0.27}], "new_bonds_angstrom": {"La1–N196": 2.47, "La7–O166": 3.0, "La34–O62": 2.66, "La34–N196": 2.73, "Si107–N196": 1.67, "N196–H197": 1.03}, "largest_move_of_a_host_atom_angstrom": {"within 5 Å": 0.29, "beyond": 0.26}, "hirshfeld_spins": {"La4": 0.16, "La20": 0.14, "La25": 0.14, "La1": 0.13}, "hyperfine_couplings_MHz": [{"atom": "La25", "isotope": "La-139", "isotropic": 136.4, "principal_values": [128.2, 133.1, 148.0]}, {"atom": "La4", "isotope": "La-139", "isotropic": 116.1, "principal_values": [102.7, 107.0, 138.4]}, {"atom": "La1", "isotope": "La-139", "isotropic": 86.8, "principal_values": [78.4, 81.8, 100.2]}, {"atom": "La20", "isotope": "La-139", "isotropic": 89.6, "principal_values": [82.1, 87.0, 99.5]}], "localised_orbitals": [{"eV": 0.02, "spin": "up", "filling": 1.0, "share_on_the_near_atoms": 0.49, "largest_shares": {"N196": 0.22, "O190": 0.15, "O195": 0.08, "O76": 0.04}}, {"eV": 4.23, "spin": "up", "filling": 1.0, "share_on_the_near_atoms": 0.62, "largest_shares": {"H197": 0.2, "La4": 0.1, "La20": 0.08, "La25": 0.08}}], "included_correction_for_periodic_images_eV": 0.01}, {"charge": "−2", "net_spin_moment_mu_B": 0, "atoms": [{"atom": "N196", "bonds_angstrom": {"Si107": 1.632, "La1": 2.281, "La34": 2.458}, "bond_angles_degrees": [103.3, 127.9, 128.3], "iao_charge": -1.0}, {"atom": "H197", "bonds_angstrom": {"La20": 2.475, "La4": 2.696, "La12": 2.733}, "bond_angles_degrees": [101.5, 105.9, 108.2], "iao_charge": -0.3}, {"atom": "La8", "bonds_angstrom": {"O132": 2.279, "O153": 2.297, "O178": 2.297, "O66": 2.499, "O81": 2.528, "O56": 3.013}, "iao_charge": 1.05, "iao_charge_in_the_clean_stack": 1.1}, {"atom": "O168", "bonds_angstrom": {"La12": 2.378, "La3": 2.458, "La11": 2.531, "La19": 2.676}, "bond_angles_degrees": [94.3, 94.7, 102.8, 108.3, 116.7, 133.6], "iao_charge": -0.76, "iao_charge_in_the_clean_stack": -0.77}, {"atom": "O195", "bonds_angstrom": {"La16": 2.281, "La22": 2.532, "La3": 2.649, "La18": 2.949, "La11": 3.056}, "iao_charge": -0.77, "iao_charge_in_the_clean_stack": -0.72}, {"atom": "La10", "bonds_angstrom": {"O87": 2.261, "O56": 2.306, "O86": 2.401, "O75": 2.402, "O178": 2.428, "O81": 2.692}, "iao_charge": 1.03, "iao_charge_in_the_clean_stack": 1.1}, {"atom": "La16", "bonds_angstrom": {"O195": 2.281, "O55": 2.348, "O76": 2.379, "O47": 2.442, "O137": 2.572}, "iao_charge": 1.05, "iao_charge_in_the_clean_stack": 1.1}, {"atom": "O87", "bonds_angstrom": {"La35": 2.257, "La10": 2.261, "La32": 2.285}, "bond_angles_degrees": [113.7, 122.4, 123.0], "iao_charge": -0.67, "iao_charge_in_the_clean_stack": -0.69}], "new_bonds_angstrom": {"La1–N196": 2.28, "La4–H197": 2.7, "La8–O81": 2.53, "La11–O195": 3.06, "La12–H197": 2.73, "La18–O55": 2.84, "La18–O195": 2.95, "La19–O168": 2.68, "La20–H197": 2.47, "La32–O86": 3.09, "La34–N196": 2.46, "Si107–N196": 1.63}, "broken_bonds_angstrom": {"La8–O168": 3.57, "La8–O195": 4.11, "La10–O195": 4.67, "La16–O87": 3.83, "La20–O178": 3.66, "La27–O55": 3.61}, "largest_move_of_a_host_atom_angstrom": {"within 5 Å": 0.53, "beyond": 1.32}, "localised_orbitals": [{"eV": 0.74, "spin": "both", "filling": 1.0, "share_on_the_near_atoms": 0.86, "largest_shares": {"H197": 0.37, "N196": 0.18, "O126": 0.08}}, {"eV": 0.9, "spin": "both", "filling": 1.0, "share_on_the_near_atoms": 0.9, "largest_shares": {"N196": 0.61}}, {"spin": "both", "filling": 1.0, "share_on_the_near_atoms": 0.93, "largest_shares": {"N196": 0.52, "H197": 0.17}}], "included_correction_for_periodic_images_eV": 0.12}], "hydrogen's_vibrations_in_r²SCAN": {"charge": "0", "stretches_with_only_that_bond's_atoms_moving_per_cm": [{"bond": "N196–H197", "length_angstrom": 1.02, "with_H": {"harmonic": 3446, "anharmonic_fundamental": 3294}, "with_D": {"harmonic": 2518, "anharmonic_fundamental": 2436}}]}, "higher_forms_with_the_passivant": {"charge +6": {"HSE06": [{"eV_higher": 0.04, "net_spin_moment_mu_B": 2, "new_bonds_angstrom": {"La1–N196": 2.9, "La4–O73": 2.58, "La6–O138": 2.96, "La6–O176": 2.76, "La8–O81": 2.95, "La9–O49": 2.76, "La11–O41": 2.7, "La13–O76": 2.99, "La17–O85": 2.35, "La18–O137": 2.8, "La19–O168": 2.49, "La20–O73": 2.45, "La23–O139": 2.68, "La26–O170": 3.13, "La31–O79": 2.42, "La31–O89": 2.73, "La32–O86": 3.04, "La33–O170": 2.93, "La34–O62": 2.25, "O89–O126": 1.46, "Si107–N196": 1.87, "O146–H197": 0.96, "O190–N196": 1.23}, "broken_bonds_angstrom": {"La6–O137": 4.1, "La8–O168": 3.48, "La9–O83": 3.37, "La11–O168": 4.22, "La13–O41": 3.44, "La14–O79": 4.32, "La17–O190": 3.67, "La19–O177": 3.69, "La23–O146": 4.22, "La28–O85": 4.05, "La31–O45": 3.32, "La32–O139": 3.61, "La33–O73": 3.96}}], "r²SCAN": [{"eV_higher": 0.1, "net_spin_moment_mu_B": 0, "new_bonds_angstrom": {"La1–N196": 2.93, "La2–O160": 3.07, "La4–O73": 2.57, "La6–O138": 2.93, "La6–O176": 2.82, "La9–O49": 2.79, "La9–O143": 3.11, "La10–O195": 2.93, "La11–O41": 2.68, "La13–O76": 2.87, "La13–O176": 3.12, "La14–O56": 2.77, "La17–O85": 2.36, "La23–O139": 2.73, "La31–O79": 2.44, "La33–O170": 2.9, "O89–O126": 1.48, "Si107–N196": 1.86, "O146–H197": 0.96, "O190–N196": 1.24}, "broken_bonds_angstrom": {"La6–O137": 4.01, "La8–O168": 3.24, "La9–O83": 3.29, "La11–O168": 4.12, "La13–O41": 3.51, "La14–O79": 4.39, "La17–O190": 3.65, "La19–O177": 3.61, "La23–O146": 4.3, "La28–O85": 4.04, "La31–O45": 3.33, "La32–O139": 3.45, "La33–O73": 4.03}}]}, "charge +4": {"HSE06": [{"eV_higher": 0.0, "net_spin_moment_mu_B": 2, "new_bonds_angstrom": {"La1–N196": 2.73, "La2–O160": 3.03, "La4–O73": 2.62, "La6–O176": 2.73, "La17–O85": 2.42, "La19–O168": 2.53, "La20–O73": 2.53, "La31–O89": 2.66, "La34–O62": 2.39, "Si107–N196": 1.78, "O146–H197": 0.97, "O190–N196": 1.34}, "broken_bonds_angstrom": {"La6–O137": 3.67, "La17–O190": 3.82, "La19–O177": 3.53, "La23–O146": 4.07, "La28–O85": 3.79, "La33–O73": 3.81}}], "r²SCAN": [{"eV_higher": 0.06, "net_spin_moment_mu_B": 0, "new_bonds_angstrom": {"La1–N196": 2.6, "La2–O160": 2.95, "La4–O73": 2.67, "La5–O38": 3.02, "La6–O176": 2.91, "La13–O76": 2.85, "La17–O85": 2.41, "La18–O137": 3.02, "La31–O79": 2.62, "O89–O126": 1.48, "Si107–N196": 1.72, "O146–H197": 0.97, "O190–N196": 1.52}, "broken_bonds_angstrom": {"La6–O137": 3.81, "La13–O41": 3.46, "La14–O79": 4.22, "La17–O190": 3.23, "La19–O177": 3.63, "La23–O146": 4.15, "La24–O62": 3.19, "La28–O85": 4.06, "La31–O45": 3.36, "La33–O73": 3.71}}, {"eV_higher": 0.41, "net_spin_moment_mu_B": 0, "new_bonds_angstrom": {"La2–O160": 2.91, "La8–O81": 2.42, "La14–O176": 3.08, "La31–O79": 2.53, "O89–O126": 1.49, "Si107–N196": 1.79, "O190–N196": 1.48, "N196–H197": 1.03}, "broken_bonds_angstrom": {"La8–O168": 3.32, "La8–O195": 3.4, "La10–O81": 3.32, "La14–O79": 4.11, "La27–O55": 3.71, "La31–O45": 3.55, "La33–O81": 3.36}}, {"eV_higher": 0.64, "net_spin_moment_mu_B": 0, "new_bonds_angstrom": {"La1–N196": 2.87, "La2–O160": 2.95, "La4–O73": 2.56, "La6–O176": 2.76, "La17–O85": 2.43, "La31–O89": 2.63, "Si107–N196": 1.83, "O146–H197": 0.96, "O190–N196": 1.25}, "broken_bonds_angstrom": {"La6–O137": 3.61, "La17–O190": 3.92, "La19–O177": 3.38, "La23–O146": 4.14, "La28–O85": 3.75, "La33–O73": 3.91}}, {"eV_higher": 1.11, "net_spin_moment_mu_B": 0, "new_bonds_angstrom": {"La1–N196": 2.8, "La2–O160": 2.9, "La8–O81": 2.42, "La14–O176": 3.05, "La18–O55": 2.71, "La31–O79": 2.53, "La34–H197": 2.55, "O89–O126": 1.49, "Si107–N196": 1.79, "O190–N196": 1.47, "N196–H197": 1.04}, "broken_bonds_angstrom": {"La8–O168": 3.37, "La8–O195": 3.39, "La10–O81": 3.31, "La14–O79": 4.1, "La17–O190": 3.35, "La19–O177": 3.23, "La24–O62": 3.18, "La27–O55": 3.69, "La31–O45": 3.6, "La33–O81": 3.33}}]}, "charge +3": {"r²SCAN": [{"eV_higher": 0.7, "net_spin_moment_mu_B": 1, "new_bonds_angstrom": {"La1–N196": 2.54, "La2–O160": 3.02, "La4–O73": 2.68, "La6–O176": 2.78, "La17–O85": 2.46, "O146–H197": 0.98, "O190–N196": 1.51}, "broken_bonds_angstrom": {"La6–O137": 3.54, "La17–O190": 3.58, "La19–O177": 3.48, "La23–O146": 4.06, "La28–O85": 3.78, "La33–O73": 3.73}}, {"eV_higher": 1.11, "net_spin_moment_mu_B": 1, "new_bonds_angstrom": {"La1–N196": 2.62, "La2–O160": 2.92, "La8–O81": 2.44, "La14–O176": 3.08, "La18–O55": 2.75, "La31–O79": 2.57, "La34–N196": 2.84, "O89–O126": 1.49, "N196–H197": 1.02}, "broken_bonds_angstrom": {"La8–O168": 3.23, "La8–O195": 3.38, "La10–O81": 3.3, "La14–O79": 4.07, "La27–O55": 3.73, "La31–O45": 3.45, "La33–O81": 3.39}}, {"eV_higher": 1.14, "net_spin_moment_mu_B": 1, "new_bonds_angstrom": {"La1–N196": 2.5, "La2–O160": 2.91, "La8–O81": 2.44, "La14–O176": 3.07, "La18–O55": 2.75, "La31–O79": 2.59, "La34–N196": 2.8, "La34–H197": 2.57, "O89–O126": 1.48, "O190–H197": 0.99}, "broken_bonds_angstrom": {"La8–O168": 3.28, "La8–O195": 3.38, "La10–O81": 3.27, "La14–O79": 4.05, "La27–O55": 3.65, "La31–O45": 3.43, "La33–O81": 3.35}}]}, "charge +2": {"HSE06": [{"eV_higher": 0.17, "net_spin_moment_mu_B": 0, "new_bonds_angstrom": {"La1–N196": 2.46, "La2–O160": 2.96, "La8–O81": 2.41, "La14–O176": 3.13, "La18–O55": 2.82, "La20–O73": 2.51, "La31–O79": 2.59, "La34–O62": 2.53, "La34–N196": 2.82, "O89–O126": 1.46, "Si107–N196": 1.69, "N196–H197": 1.02}, "broken_bonds_angstrom": {"La8–O168": 3.3, "La8–O195": 3.42, "La10–O81": 3.39, "La14–O79": 4.03, "La27–O55": 3.72, "La31–O45": 3.38, "La33–O81": 3.49}}], "r²SCAN": [{"eV_higher": 0.65, "net_spin_moment_mu_B": 0, "new_bonds_angstrom": {"La1–N196": 2.32, "La2–O160": 2.95, "La8–O81": 2.47, "La14–O176": 3.11, "La18–O55": 2.85, "La31–O79": 2.7, "La34–N196": 2.62, "La34–H197": 2.5, "O89–O126": 1.48, "Si107–N196": 1.66, "O190–H197": 1.01}, "broken_bonds_angstrom": {"La8–O168": 3.23, "La8–O195": 3.36, "La10–O81": 3.22, "La14–O79": 3.99, "La27–O55": 3.61, "La31–O45": 3.35, "La33–O81": 3.31}}, {"eV_higher": 1.91, "net_spin_moment_mu_B": 0, "new_bonds_angstrom": {"La1–N196": 2.39, "La7–O166": 2.99, "La25–N196": 2.76, "Si107–N196": 1.69, "O190–H197": 0.98}}]}, "charge +1": {"r²SCAN": [{"eV_higher": 0.11, "net_spin_moment_mu_B": 1, "new_bonds_angstrom": {"La1–N196": 2.46, "La2–O160": 2.99, "La8–O81": 2.54, "La18–O55": 2.92, "La31–O79": 2.91, "La31–O89": 3.06, "Si107–N196": 1.68, "N196–H197": 1.02}, "broken_bonds_angstrom": {"La10–O81": 3.19, "La14–O79": 3.89, "La27–O55": 3.57, "La33–O81": 3.19}}, {"eV_higher": 0.34, "net_spin_moment_mu_B": 1, "new_bonds_angstrom": {"La1–N196": 2.46, "La25–N196": 2.81, "Si107–N196": 1.7, "O190–H197": 0.97}}]}, "charge 0": {"r²SCAN": [{"eV_higher": 0.68, "net_spin_moment_mu_B": 0, "new_bonds_angstrom": {"La1–N196": 2.34, "La34–N196": 2.59, "La34–H197": 2.51, "Si107–N196": 1.65, "O190–H197": 1.0}}]}}, "run_times": ["r²SCAN relaxation in our DFT code, 30 runs (194 to 195 atoms): 94 to 1,774 s each on 16 vCPUs (AMD EPYC, AMD EPYC 9755, Intel Xeon).", "search of the defect's forms with the learned potential PET-MAD, 4 runs (194 to 196 atoms): 152 to 248 s each on 16 vCPUs (Intel Xeon).", "r²SCAN single point with a search for lower states in our DFT code, 4 runs (194 to 195 atoms): 114 to 446 s each on 16 vCPUs (AMD EPYC, Intel Xeon).", "r²SCAN rough single points on the proposed forms in our DFT code, 9 runs (194 to 196 atoms): 63 to 204 s each on 16 vCPUs (AMD EPYC, AMD EPYC 9755).", "relaxations with a learned potential, and not DFT, 23 runs (194 to 196 atoms): 9 to 30 s each on one shared H100.", "HSE06 relaxation in our DFT code, 8 runs (194 to 195 atoms): 438 to 4,855 s each on 16 vCPUs (AMD EPYC, Intel Xeon).", "HSE06 single point with a search for lower states in our DFT code (195 atoms): 28 s on one H200.", "HSE06 single point with a search for lower states in our DFT code, 3 runs (194 atoms): 444 to 678 s each on 32 vCPUs (AMD EPYC).", "r²SCAN relaxation in our DFT code, 55 runs (195 to 196 atoms): 9 to 48 s each on one H100.", "r²SCAN single point with a search for lower states in our DFT code, 13 runs (196 atoms): 12 to 26 s each on one H100.", "HSE06 relaxation in our DFT code, 14 runs (196 atoms): 14 to 46 s each on one H100.", "HSE06 single point with a search for lower states in our DFT code, 9 runs (196 atoms): 32 to 61 s each on one H100.", "HISS single point with a search for lower states in our DFT code, 3 runs (194 atoms): 449 to 747 s each on 32 vCPUs (AMD EPYC, Intel Xeon).", "HISS single point with a search for lower states in our DFT code (195 atoms): 43 s on one H200.", "TASK single point with a search for lower states in our DFT code, 4 runs (194 to 195 atoms): 116 to 466 s each on 16 vCPUs (AMD EPYC, Intel Xeon).", "HISS single point with a search for lower states in our DFT code, 9 runs (196 atoms): 45 to 76 s each on one H100.", "TASK single point with a search for lower states in our DFT code, 9 runs (196 atoms): 12 to 46 s each on one H100.", "r²SCAN displacements of hydrogen in our DFT code (196 atoms): 430 s on 16 vCPUs (AMD EPYC 9755)."]}